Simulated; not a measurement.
{"guest": "Si", "face": "Ti₅Si₃(0001)", "about": "Si in place of Ti, from the face inwards. That bears on whether it gathers at the face of a growing film of Ti5Si3, or is buried in it. The face was cut from the crystal with a = 7.44, c = 5.10 Å, with Si and Ti outermost. In r²SCAN+rVV10 a thinner clean slab has a lower magnetic state, which isn't used.", "method": "Plane-wave PAW DFT in VASP 6.6.1, with its usual datasets at 450 eV. rev-vdW-DF2 made the structures, from the proposals of the learned potential PET-MAD. RPBE, BEEF-vdW and r²SCAN+rVV10 are single points on those, with all lengths scaled to each one's own lattice. The face is an ideal one, in a small cell with no other defect, and energies are electronic unless they say otherwise. The slab is Ti28Si18, 12.8 Å thick with its lowest 16 atoms held, in a cell of 0.48 nm² by 26.3 Å. Its k-mesh is 3×3 for structures and 5×5 for energies, which are extrapolated from a Gaussian smearing of 0.2 eV, and have a dipole correction. The slab's runs have no spin, and each state was tested for a magnet from one start in rev-vdW-DF2. Against rev-vdW-DF2's, lengths are +1.1% in RPBE, +0.2% in BEEF-vdW, +0.0% in r²SCAN+rVV10. The guest is counted from solid Si, and the atom that it replaces from solid Ti, which needn't be in equilibrium with this compound.", "search": "One Ti atom was replaced in each of 4 of its planes, which belong to 2 unlike sublattices. Energies are compared within each. At each site, PET-MAD relaxed 32 starts up to 1.5 Å off the site, and DFT the lowest one or two that stayed within 2.4 Å of it and left the other atoms on theirs. Any structure in which whole planes of the film had slid was set aside, even if lower, since these values are for the unfaulted film. The guest may be lower between the atoms, on top of the face, or where a neighbour has filled the site, none of which is sought here, and nor is any barrier.", "known_errors": ["Our check against measurements, mostly quoted ones, had only lone atoms in pure metals, with no halogen and only two on a lattice site. It added the interstitials' zero-point energies. For the deepest H's energy against the enthalpy of solution in the bulk, in 14 cases (H), rev-vdW-DF2 was off by a mean 0.11 eV (24% of their mean size), and by 21% in the changes between them, which met our mark. The first figure is 42% in RPBE, 52% in BEEF-vdW and 23% in r²SCAN+rVV10. For the face's state against the deepest, beside the enthalpy of segregation, in 15 cases (C, S, Si and H), rev-vdW-DF2 was off by a mean 0.29 eV (23% of their mean size), and by 56% in the changes between them, which missed our mark. The first figure is 25% in RPBE, 25% in BEEF-vdW and 30% in r²SCAN+rVV10. Those on a lattice site were off by 0.70 eV (50%) and 0.75 eV (79%), against measurements that we had marked beforehand as weak.", "In random samples, the differences between a case's states and tops moved by a mean 0.01 eV (1% of their mean size) and at most 0.10 eV, in 174 cases, with two more k-points each way in rev-vdW-DF2. Lone atoms' formation energies then moved by a mean 0.01 eV (1% of their mean size) and at most 0.14 eV, in 171 cases. The Bader charges' grid wasn't tested.", "Our DFT code, a second code with its own datasets, differed on the energies between states and tops by a mean 0.02 eV (1% of their mean size) and at most 0.14 eV, in 122 cases, and in r²SCAN+rVV10 by a mean 0.02 eV (1% of their mean size) and at most 0.15 eV, in 122 cases. It didn't repeat the formation energies.", "On lattice sites, a larger slab moved those differences in rev-vdW-DF2 by a mean 0.11 eV (13% of their mean size) and at most 0.53 eV, in 18 cases, and the formation energies by a mean 0.09 eV (5% of their mean size) and at most 0.59 eV, in 20 cases.", "Between the atoms, a larger slab moved those differences in rev-vdW-DF2 by a mean 0.08 eV (4% of their mean size) and at most 0.37 eV, in 9 cases, and the formation energies by a mean 0.05 eV (4% of their mean size) and at most 0.20 eV, in 9 cases.", "With three times the starts, on the same potential, 1 of 119 states and 1 of 15 tops were new or over 0.05 eV lower."], "sites": [{"site_under_the_outermost_atoms_Å": 0.2, "sublattice": "A", "the_guest_lies": "in the site", "formation_energy_eV": {"rev-vdW-DF2": 0.39, "RPBE": 0.5, "BEEF-vdW": 0.48, "r²SCAN+rVV10": 0.54, "range": "0.15 eV, 31% of their mean size", "signs": "agree"}, "energy_over_that_at_5.1_Å_eV": {"rev-vdW-DF2": -1.79, "RPBE": -1.77, "BEEF-vdW": -1.87, "r²SCAN+rVV10": -1.96, "range": "0.19 eV, 10% of their mean size", "signs": "agree"}, "in_rev-vdW-DF2": {"move_off_the_site_Å": 0.42, "height_over_the_clean_face's_outermost_atoms_Å": -0.47, "nearest_neighbours_Å": {"Si": [2.63, 2.74, 2.75], "Ti": [2.73, 2.73, 2.83, 2.83, 2.93, 2.93]}, "bader_charge_e": -0.69, "largest_move_of_a_film_atom_Å": 0.35, "it_and_its_neighbours_Å": "Si 0.00 0.00 -0.47; Si 1.34 0.00 -2.73; Ti -2.25 -1.53 -0.20; Ti -2.25 1.53 -0.20; Si -0.02 2.73 -0.21; Si -0.02 -2.74 -0.21; Ti -0.70 1.61 -2.69; Ti -0.70 -1.61 -2.69; Ti 2.17 1.87 -1.10; Ti 2.17 -1.88 -1.10"}}, {"site_under_the_outermost_atoms_Å": 1.1, "sublattice": "B", "the_guest_lies": "in the site", "formation_energy_eV": {"rev-vdW-DF2": 1.68, "RPBE": 1.74, "BEEF-vdW": 1.74, "r²SCAN+rVV10": 1.95, "range": "0.27 eV, 15% of their mean size", "signs": "agree"}, "energy_over_that_at_3.8_Å_eV": {"rev-vdW-DF2": 0.08, "RPBE": 0.11, "BEEF-vdW": 0.12, "r²SCAN+rVV10": 0.13, "range": "0.05 eV, 45% of their mean size", "signs": "agree"}, "in_rev-vdW-DF2": {"move_off_the_site_Å": 0.18, "height_over_the_clean_face's_outermost_atoms_Å": -0.95, "nearest_neighbours_Å": {"Si": [2.48, 2.48, 2.48, 2.88, 2.89, 2.89], "Ti": [2.77, 2.96, 2.97, 2.97]}, "bader_charge_e": -0.21, "largest_move_of_a_film_atom_Å": 0.13, "it_and_its_neighbours_Å": "Si 0.00 0.00 -0.95; Si -2.26 -0.39 -0.01; Si 0.79 2.15 -0.01; Si 1.47 -1.76 -0.01; Ti 0.00 0.00 -3.72; Si -0.79 2.21 -2.63; Si -1.52 -1.79 -2.63; Si 2.31 -0.42 -2.63; Ti -1.90 2.17 -0.26; Ti -0.93 -2.73 -0.26; Ti 2.83 0.56 -0.26"}}, {"site_under_the_outermost_atoms_Å": 3.8, "sublattice": "B", "the_guest_lies": "in the site", "formation_energy_eV": {"rev-vdW-DF2": 1.6, "RPBE": 1.63, "BEEF-vdW": 1.61, "r²SCAN+rVV10": 1.83, "range": "0.23 eV, 14% of their mean size", "signs": "agree"}, "in_rev-vdW-DF2": {"move_off_the_site_Å": 0.01, "height_over_the_clean_face's_outermost_atoms_Å": -3.85, "nearest_neighbours_Å": {"Ti": [2.48, 2.57], "Si": [2.61, 2.62, 2.62, 2.67, 2.68, 2.68]}, "bader_charge_e": -0.34, "largest_move_of_a_film_atom_Å": 0.14, "it_and_its_neighbours_Å": "Si 0.00 0.00 -3.85; Ti -0.01 0.00 -6.33; Ti -0.01 0.00 -1.27; Si 2.27 -0.43 -2.63; Si -0.77 2.19 -2.63; Si -1.52 -1.76 -2.63; Si 0.80 2.18 -5.17; Si 1.48 -1.79 -5.17; Si -2.30 -0.40 -5.16"}}, {"site_under_the_outermost_atoms_Å": 5.1, "sublattice": "A", "the_guest_lies": "beside or over the vacancy, rather than in it", "formation_energy_eV": {"rev-vdW-DF2": 2.17, "RPBE": 2.27, "BEEF-vdW": 2.34, "r²SCAN+rVV10": 2.5, "range": "0.33 eV, 14% of their mean size", "signs": "agree"}, "in_rev-vdW-DF2": {"move_off_the_site_Å": 1.47, "height_over_the_clean_face's_outermost_atoms_Å": -4.27, "nearest_neighbours_Å": {"Ti": [2.51, 2.51, 2.53, 2.53, 2.79], "Si": [2.62, 2.62]}, "bader_charge_e": -0.91, "largest_move_of_a_film_atom_Å": 0.35, "it_and_its_neighbours_Å": "Si 0.00 0.00 -4.27; Ti -1.64 -1.68 -5.16; Ti -1.64 1.68 -5.17; Ti 0.44 1.60 -2.36; Ti 0.44 -1.60 -2.36; Si 0.86 2.36 -5.03; Si 0.86 -2.36 -5.03; Ti -2.31 0.00 -2.70"}}], "doubts": ["Some of these results are doubtful; see the notes after them."], "notes_on_the_results": {"doubts": ["The state at 0.2 Å has a whole plane of the film shifted sideways by 0.3 Å, so its energy may depend on the slab's size."]}, "run_times": ["rev-vdW-DF2 single points on a crystal at several volumes in VASP, 3 runs (2 to 16 atoms): 395 to 1,258 s each on 16 vCPUs (AMD EPYC, Intel Xeon).", "RPBE single points on a crystal at several volumes in VASP, 3 runs (2 to 16 atoms): 23 to 595 s each on 16 vCPUs (AMD EPYC).", "BEEF-vdW single points on a crystal at several volumes in VASP, 3 runs (2 to 16 atoms): 395 to 1,285 s each on 16 vCPUs (AMD EPYC, Intel Xeon).", "r²SCAN+rVV10 single points on a crystal at several volumes in VASP, 3 runs (2 to 16 atoms): 160 to 1,272 s each on 16 vCPUs (AMD EPYC, Intel Xeon).", "a search with the learned potential PET-MAD, 5 runs (46 atoms): 36 to 71 s each on 16 vCPUs (AMD EPYC).", "rev-vdW-DF2 relaxation of a slab in VASP, with the learned potential PET-MAD choosing the steps, 8 runs (46 atoms): 478 to 848 s each on 16 vCPUs (AMD EPYC, Intel Xeon).", "rev-vdW-DF2 single point on a slab in VASP, with Bader's charges by critic2, 5 runs (46 atoms): 819 to 1,152 s each on 16 vCPUs (AMD EPYC, Intel Xeon).", "RPBE, BEEF-vdW and r²SCAN+rVV10 single points on a slab in VASP, 5 runs (46 atoms): 3,711 to 4,927 s each on 16 vCPUs (AMD EPYC).", "rev-vdW-DF2 test for spin in VASP, 5 runs (46 atoms): 1,645 to 6,282 s each on 16 vCPUs (AMD EPYC, Intel Xeon)."]}